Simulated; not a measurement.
{"formula": "NiIrF6", "space_group": "P-31c", "property": "band gap", "method": {"name": "HSE06, without phonons or spin–orbit coupling", "program": "The DFT code (and the DFT code for the ground state's spin–orbit coupling)", "known_error": "In our tests on 44 magnetic insulators of 3d metals, HSE06 missed the measured gap, mostly an edge of absorption, by 0.7 eV on average, and was usually too wide."}, "notes": ["HSE06 can hold up moments and open a false gap in a compound that is really a metal, as many with one d electron or a mixed valence are.", "Spin–orbit coupling, which is left out, may change this gap.", "An atomic sphere holds only a third to three quarters of a 4d or 5d ion's spin.", "Coordinates of k are in the reciprocal axes of the conventional cell.", "The remaining notes are on the crystal's structure and ground state.", "The magnetic orders were compared without spin–orbit coupling, which is strong on Ir, and can change which is lowest.", "r²SCAN+U can choose the wrong magnetic order, or give one to a crystal that really has none."], "caution": "The crystal's structure or ground state is in some doubt; see the notes after the results.", "structure": {"cell": {"a": 4.877, "c": 9.209}, "sites": [["Ni", "2c", "1/3", "2/3", 0.25], ["Ir", "2b", 0, 0, 0], ["F", "12i", 0.0053, 0.3258, 0.124]], "relaxed_in": "r²SCAN+U (U = 2.4 eV on Ni)", "starting_structure": "a calculated one from the Alexandria database"}, "values": {"band_gap_eV": 2.03, "gap_type": "direct", "valence_top_at": "M", "conduction_bottom_at": "M", "least_direct_gap_eV": 2.03, "band_gap_with_spin_orbit_eV": null, "sizes_of_the_largest_moments_within_atomic_spheres_μB": {"Ni": 1.77, "Ir": 0.56}}, "ground_state": {"method": "r²SCAN+U", "program": "The DFT code, and the DFT code for spin–orbit coupling, in r²SCAN's locally collinear form", "energy_above_hull_meV_per_atom": 9, "band_gap_eV": 0.47, "band_gap_with_spin_orbit_eV": 0.52, "magnetic_order": "ferromagnetic"}, "notes_on_the_results": {"notes": ["Both edges belong to the minority spin.", "The conduction bands are as low at a point near k = (0.66, −0.33, 0.03), to within 0.01 eV.", "HSE06 with spin–orbit coupling isn't set up here for magnets. The change that the coupling makes in r²SCAN+U would leave a gap of 2.08 eV, but what it does to this partly filled shell there needn't hold in HSE06.", "The remaining notes are on the crystal's structure and ground state.", "The crystal lies 9 meV per atom above another structure of this formula, one built by analogy with a form of NiRhF₆, in space group R-3.", "That build's U acts on slightly different orbitals, and its runs started from the ground state's moments, but not from its filling of the orbitals. The two runs' gaps are 0.54 eV with the coupling and 0.49 eV without it, and the gap that is given adds that change to the ground state's own.", "With spin–orbit coupling, Ir's spin density can point many ways within each atom, and r²SCAN has no unique form for that. The run with it takes the locally collinear form, which follows the spin's direction at each point. The gap and Ir's spin can depend strongly on that choice, and on the code. The projected form, which is the DFT code's default and takes only the spin along one axis, tends to give narrower gaps, and the multicollinear form wider ones. None is known to be the most accurate."]}, "run_times": {"this_property": ["HSE06 single point with band energies (16 atoms, 48 k-points, bands at 3 k-points, spin-polarised): 46 s on 16 vCPUs (AMD EPYC)."]}}